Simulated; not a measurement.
{"formula": "La5Ge3", "space_group": "P6_3/mcm", "property": "relaxed structure and ground state", "method": {"name": "LAK", "program": "VASP 6.6.1", "in_general": "The crystal is relaxed with density functional theory in VASP, a plane-wave PAW code, using LAK, a meta-GGA functional, with spin. DFT starts from a learned potential's guess (PET-MAD or PET-OMat) where that lies near the starting structure, and from the starting structure too where the guess goes far. A few collinear magnetic orders are tried wherever a moment survives, and the relaxation keeps the starting symmetry unless such an order lowers it. All this is at 0 K, for perfectly ordered crystals, without zero-point energy, spin–orbit coupling, a Hubbard U or long-range dispersion forces. VASP gives the energies, forces and stresses, and our own optimiser moves the atoms and the cell, with the stress corrected for the finite cutoff."}, "structure": {"cell": {"a": 9.137, "c": 7.123}, "sites": [["La", "4d", "1/3", "2/3", 0], ["La", "6g", 0.245, 0, 0.25], ["Ge", "6g", 0.6048, 0, 0.25]], "relaxed_in": "LAK", "starting_structure": "a calculated one from the Materials Project", "before_relaxation": {"space_group": "P6_3/mcm", "cell": {"a": 9.016, "c": 6.963}, "sites": [["La", "4d", "1/3", "2/3", 0], ["La", "6g", 0.2494, 0, 0.25], ["Ge", "6g", 0.6082, 0, 0.25]]}}, "values": {"volume_Å3_per_atom": 32.18, "density_g_per_cm3": 5.88, "formation_energy_eV_per_atom": -0.714, "band_gap_eV": 0.0, "magnetic_order": "ferromagnetic", "net_spin_moment_μB_per_formula_unit": 0.91, "largest_atomic_spin_moment_μB": 0.12}, "notes_on_the_results": {"notes": ["Relaxed La₅Ge₃: space group P6_3/mcm, 16 atoms in the primitive cell, 32.18 Å³ per atom, 5.88 g/cm³", "Neighbours: La1 has 6 Ge at 3.32 Å and 8 La (2 at 3.56 and 6 at 3.94 Å). La2 has 5 Ge (2 at 3.16, 1 at 3.29 and 2 at 3.82 Å) and 6 La (2 at 3.88 and 4 at 3.94 Å). Ge has 9 La (7 at 3.16 to 3.32 and 2 at 3.82 Å).", "Formation energy: −0.714 eV per atom, from double hcp La (space group P6_3/mmc, antiferromagnetic in LAK, unlike the real metal) and Ge (space group Fd-3m).", "Magnetism: undecided, since no order with opposed spins was tried. The results here are for parallel spins, which make it ferromagnetic, with a net moment of 0.91 μB per formula unit (μ₀M = 0.041 T). The moments within atomic spheres, whose radii are about 0.4 of each atom's shortest bond and so grow with it, are La1 0.12, La2 0.06, Ge −0.04 μB. DFT often gives a metal weak moments that the real one lacks, so these may not be real.", "This is the lowest state found from two collinear starts. On the structure relaxed from parallel spins, rougher runs with fewer k-points give the states these energies in meV per La: parallel, 0; no moments, +3.7. With each relaxed and with the full k-points, the best other state lies 1.9 meV per La higher.", "Band gap (LAK): none, so it is a metal. The density of states at the Fermi level, averaged over about 0.1 eV, is 0.60 per eV per atom. Its spin polarisation is 36%, in favour of the majority spin."]}, "run_times": {"this_calculation": ["VASP, LAK single point, 3 runs (16 atoms, light settings): from 20 min (80 k-points) to 51 min (80 k-points, spin-polarised) on 4 vCPUs, summing to 1.9 h.", "VASP, LAK single point, 2 runs (16 atoms, 150 k-points): 15 min and 24 min (spin-polarised) on 16 vCPUs (Intel Xeon).", "The learned potential PET-OMat, finite-difference Hessian to precondition DFT's relaxation, 2 runs (16 atoms): 8 to 10 s each on 4 vCPUs (AMD EPYC).", "VASP, LAK relaxation, 2 runs (16 atoms, 80 k-points): 20 min (5 steps) and 92 min (spin-polarised, 7 steps) on 16 vCPUs.", "VASP, LAK single point with band energies (16 atoms, 150 k-points, bands at 35 k-points, spin-polarised): 53 min on 16 vCPUs (AMD EPYC).", "Together these used 62 vCPU-hours."]}}